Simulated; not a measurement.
{"formula": "CsNiI3", "space_group": "P6_3/mmc", "property": "altermagnetism and spin splitting", "method": {"name": "r²SCAN+U+rVV10 (U = 2.4 eV on Ni)", "program": "dft", "known_error": "Its classing of a given order agreed with a second analysis for all 137 antiferromagnets in our tests, so it is as sure as the calculated order and structure."}, "notes": ["These values belong to the calculated collinear order, which may well not be the real one, and another order would have others.", "The values leave out spin–orbit coupling.", "The remaining notes are on the crystal's structure and ground state.", "In our tests on five chlorides and bromides, the gap in r²SCAN with a U was up to 1.5 eV too narrow.", "With spin–orbit coupling a gap in r²SCAN+U+rVV10 is usually too narrow, so it needn't be nearer the real one than the gap without.", "r²SCAN+U+rVV10 can choose the wrong magnetic order, or give one to a crystal that really has none."], "caution": "The crystal's structure or ground state is in some doubt; see the notes after the results.", "values": {"is_altermagnet": false, "largest_spin_moment_within_a_sphere_μB": 1.54, "best_other_order_less_best_altermagnet_meV_per_magnetic_atom": -3.5}, "structure": {"cell": {"a": 7.987, "c": 6.699}, "sites": [["Cs", "2c", "1/3", "2/3", 0.25], ["Ni", "2a", 0, 0, 0], ["I", "6h", 0.84, 0.68, 0.25]], "relaxed_in": "r²SCAN+U+rVV10 (U = 2.4 eV on Ni)", "starting_structure": "a measured one from the Crystallography Open Database"}, "ground_state": {"method": "r²SCAN+U+rVV10", "program": "dft", "energy_above_hull_meV_per_atom": 0, "magnetic_order": "antiferromagnetic"}, "notes_on_the_results": {"notes": ["In the calculated order, spins are opposed in all of the Ni–Ni pairs at 3.35 Å. The real crystal's pattern can be another.", "It isn't an altermagnet, since a translation takes one spin's atoms to the other's, which makes the two spins' bands the same at every k-point. Of the orders that were searched, the best altermagnet lies 3.5 meV per Ni higher. That compares the best order of each sort on the structure and k-points of the search's rougher runs, and so leaves out what each gains by relaxing. The two oppose about the same shares of the near pairs of spins, so a list of orders by those shares may show them as one.", "The remaining notes are on the crystal's structure and ground state.", "The ground state's band edges weren't searched for again with spin–orbit coupling, so its gap with that may be too wide."]}}